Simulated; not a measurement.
{"formula": "Mn2Co2IrPtAl2", "space_group": "P-4m2", "property": "magnetic ground state among collinear orders", "method": {"name": "r²SCAN", "program": "dft", "known_error": "On metals of V to Ni other than oxides and halides in our tests, it told rightly whether a magnet has a net moment or is an antiferromagnet in 82 of 96, made strong magnets' net moments 14% too large on average, and gave moments to 13 of 22 that have no magnetic order. Its competing phases and elements may have used any of our builds. Put on one zero, their energies agreed within 0.13 meV per atom in nine of ten, but about one magnetic run in fifty ended in another state."}, "notes": ["The moments are spins alone, and a site's is that within a sphere whose radius is about 0.4 of its atom's shortest bond.", "A label such as Co1 counts that element's sites, in the structure's order.", "The values with spin–orbit coupling rest on a further run, with no atom moved and the spins started along c. All the others leave it out.", "The polarisation is averaged over about 0.1 eV.", "Moments that are too large can reverse the polarisation's sign, as they do in iron.", "r²SCAN puts the magnetic metals Cr, Fe and Co too low in energy beside many of their compounds, so one that has been made can seem unstable, most of all where that element is among its competing phases.", "In our tests r²SCAN made most magnetic metals' net moments too large, a few by over half. A weak moment can be several times too large, and even a large one may not be real."], "caution": "Some of these results are doubtful; see the notes after them.", "structure": {"cell": {"a": 4.188, "c": 5.912}, "sites": [["Mn", "2g", 0, 0.5, 0.246], ["Co", "1a", 0, 0, 0], ["Co", "1c", 0.5, 0.5, 0.5], ["Ir", "1b", 0.5, 0.5, 0], ["Pt", "1d", 0, 0, 0.5], ["Al", "2g", 0, 0.5, 0.753]], "relaxed_in": "r²SCAN", "starting_structure": "a calculated one from the Open Quantum Materials Database"}, "values": {"magnetic_order": "ferromagnetic", "kind_of_order_is_decided_in_this_method": true, "net_moment_μB_per_formula_unit": 9.22, "magnetisation_T": 1.04, "site_moments_μB": {"Mn": 3.41, "Co1": 1.33, "Co2": 1.35, "Ir": 0.13, "Pt": 0.21, "Al": -0.08}, "spin_polarisation_at_fermi_level_percent": 49, "with_spin_orbit": {"sizes_of_spin_moments_μB": {"Mn": 3.41, "Co": 1.35, "Pt": 0.21}, "net_spin_moment_μB_per_formula_unit": 9.22}, "without_it_on_the_same_k_points": {"sizes_of_spin_moments_μB": {"Mn": 3.42, "Co": 1.34, "Pt": 0.21}, "net_spin_moment_μB_per_formula_unit": 9.21}, "list_of_orders": [{"order": "parallel spins", "energy_meV_per_magnetic_atom": 0}, {"order": "spins opposed in half of the Co1–Mn pairs at 2.55 Å, none of the Co2–Mn pairs at 2.58 Å and all of the Mn–Mn pairs at 4.15 Å", "energy_meV_per_magnetic_atom": 80}, {"order": "spins opposed in none of the Co1–Mn pairs at 2.55 Å, half of the Co2–Mn pairs at 2.58 Å and none of the Mn–Mn pairs at 4.15 Å", "energy_meV_per_magnetic_atom": 93}]}, "ground_state": {"method": "r²SCAN", "program": "dft", "energy_above_hull_meV_per_atom": 14}, "notes_on_the_results": {"notes": ["By their coarse meshes of k-points, the list's energies can be several meV off.", "This is the lowest state found from 11 collinear starts. The list's distances and energies, per Mn or Co atom, are from rougher runs with fewer k-points, on the structure relaxed from parallel spins. With the two compared states relaxed and with the full k-points, the best other state of short period (spins opposed in half of the Co1–Mn pairs at 2.55 Å, half of Co2–Mn at 2.58 Å and all of Mn–Mn at 4.15 Å) lies 129 meV per Mn or Co atom higher. An order that turns over less often, as with two layers up and two down, or unevenly, as with one spin in four, lies closer to parallel spins, at +73 meV per Mn or Co atom with the full k-points, but isn't counted as the best other state. At least one more order whose period is longer than the shortest in its direction lies closer too, and isn't counted either. The list leaves out further states, from +137 up."]}}